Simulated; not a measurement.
{"series": "Capture at the levels of Zn_Si–Cu_i in silicon", "what_changes": "the charge", "about": "These values are gathered from the members' own records, and the series may have further members that aren't given here. A pair of members is compared in the methods that have both. The methods disagree on it if two put it in opposite orders, each by more than any stated margin, and it's otherwise too close to tell if one is within that margin. Signs are counted likewise. A percentage is null where the mean size is within the margin. Agreement between methods doesn't show that they're right.", "quantities": [{"quantity": "the level above the valence band, in eV", "methods_and_checks": ["DFT, in supercells of 120 to 224 sites, with the screened hybrid HSE06, r²SCAN with 1/ε∞ of exact exchange (DD-r²SCAN), the middle-range hybrid HISS and plain r²SCAN. Each has its own band edges and its own curves, along the line between the two charges' minima. A small v is a vacancy. HSE06's levels passed their lab check, missing 55 measured ones, mostly in Si, Ge and GaN, by 0.13 eV on average (10% of the gap), while HISS's and r²SCAN's failed it. HSE06's differences within a host missed by 0.14 eV, nearly their own mean size, its only three in oxides were about 0.4 eV too shallow, and no gate oxide or silicon nitride was checked."], "members": [{"member": "(+1/0)", "note": "Its own record has further notes. It's outside the gap in r²SCAN.", "HSE06": 0.06, "DD-r²SCAN": 0.05, "HISS": 0.16, "r²SCAN": -0.06}, {"member": "(0/-1)", "note": "Its own record has further notes.", "HSE06": 0.36, "DD-r²SCAN": 0.36, "HISS": 0.51, "r²SCAN": 0.22}], "agreement": {"margin": 0.03, "all methods": {"on_each_pair's_order": {"disagree": 0}}, "DD-r²SCAN against HSE06": {"on_each_member's_sign": {"agree": 2, "disagree": 0}, "on_each_pair's_order": {"disagree": 0}, "mean_difference": -0.005, "mean_absolute_difference_as_percent_of_the_mean_size": 2.4, "mean_absolute_difference_in_changes_between_members_as_percent_of_their_mean_size": 3.3}, "HISS against HSE06": {"on_each_member's_sign": {"agree": 2, "disagree": 0}, "on_each_pair's_order": {"disagree": 0}, "mean_difference": 0.125, "mean_absolute_difference_as_percent_of_the_mean_size": 59.5, "mean_absolute_difference_in_changes_between_members_as_percent_of_their_mean_size": 16.7}, "r²SCAN against HSE06": {"on_each_pair's_order": {"disagree": 0}, "mean_difference": -0.13, "mean_absolute_difference_as_percent_of_the_mean_size": 61.9, "mean_absolute_difference_in_changes_between_members_as_percent_of_their_mean_size": 6.7}}}, {"quantity": "the mean of the two charges' relaxation energies, in eV", "methods_and_checks": ["DFT, in supercells of 120 to 224 sites, with the screened hybrid HSE06, r²SCAN with 1/ε∞ of exact exchange (DD-r²SCAN), the middle-range hybrid HISS and plain r²SCAN. Each has its own band edges and its own curves, along the line between the two charges' minima. A small v is a vacancy. These missed their lab check: 20 in HSE06, mostly in GaN, were too large by 0.17 eV on average (53% of their mean), as an offset and not a factor, though changes within a host were good to 28%."], "members": [{"member": "(+1/0)", "note": "Its own record has further notes. DD-r²SCAN's rests on an extended curve.", "HSE06": 0.1, "DD-r²SCAN": 0.08, "HISS": 0.14, "r²SCAN": 0.02}, {"member": "(0/-1)", "note": "Its own record has further notes.", "HSE06": 0.11, "DD-r²SCAN": 0.1, "HISS": 0.15, "r²SCAN": 0.04}], "agreement": {"margin": 0.03, "all methods": {"on_each_member's_sign": {"disagree": 0}, "on_each_pair's_order": {"agree": 0, "disagree": 0}}, "DD-r²SCAN against HSE06": {"on_each_member's_sign": {"agree": 2, "disagree": 0}, "on_each_pair's_order": {"agree": 0, "disagree": 0}, "mean_difference": -0.015, "mean_absolute_difference_as_percent_of_the_mean_size": 14.3, "mean_absolute_difference_in_changes_between_members_as_percent_of_their_mean_size": null}, "HISS against HSE06": {"on_each_member's_sign": {"agree": 2, "disagree": 0}, "on_each_pair's_order": {"agree": 0, "disagree": 0}, "mean_difference": 0.04, "mean_absolute_difference_as_percent_of_the_mean_size": 38.1, "mean_absolute_difference_in_changes_between_members_as_percent_of_their_mean_size": null}, "r²SCAN against HSE06": {"on_each_member's_sign": {"disagree": 0}, "on_each_pair's_order": {"agree": 0, "disagree": 0}, "mean_difference": -0.075, "mean_absolute_difference_as_percent_of_the_mean_size": 71.4, "mean_absolute_difference_in_changes_between_members_as_percent_of_their_mean_size": null}}}, {"quantity": "the classical barrier to capturing an electron, in eV, where the level is in the gap and the curves give one under 2.5", "methods_and_checks": ["DFT, in supercells of 120 to 224 sites, with the screened hybrid HSE06, r²SCAN with 1/ε∞ of exact exchange (DD-r²SCAN), the middle-range hybrid HISS and plain r²SCAN. Each has its own band edges and its own curves, along the line between the two charges' minima. A small v is a vacancy. These missed their lab check: half of 16 in HSE06 were 0.12 to 2.3 eV where the measured activation energy is under 0.09, so a high one doesn't show that the real capture is slow."], "members": [{"member": "(+1/0)", "note": "Its own record has further notes. HSE06's is 1.8 to over 2.5, by where the extension begins. HISS's rests on an extended curve. In HSE06 the range of the electron's barrier includes an extension from a point at which two orbitals seem to mix, which tends to be too high."}, {"member": "(0/-1)", "note": "Its own record has further notes. r²SCAN's rests on an extended curve."}]}, {"quantity": "the classical barrier to capturing a hole, in eV, where the level is in the gap and the curves give one under 2.5", "methods_and_checks": ["DFT, in supercells of 120 to 224 sites, with the screened hybrid HSE06, r²SCAN with 1/ε∞ of exact exchange (DD-r²SCAN), the middle-range hybrid HISS and plain r²SCAN. Each has its own band edges and its own curves, along the line between the two charges' minima. A small v is a vacancy. These missed their lab check: half of 16 in HSE06 were 0.12 to 2.3 eV where the measured activation energy is under 0.09, so a high one doesn't show that the real capture is slow."], "members": [{"member": "(+1/0)", "note": "Its own record has further notes. DD-r²SCAN's and HISS's rest on an extended curve.", "HSE06": 0.0, "DD-r²SCAN": 0.0, "HISS": 0.0}, {"member": "(0/-1)", "note": "Its own record has further notes. HSE06's is 0.2 to 0.6, by where the extension begins. HISS's rests on an extended curve. In HSE06 the range of the hole's barrier includes an extension from a point at which two orbitals seem to mix, which tends to be too high."}]}]}